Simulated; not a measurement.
{"step": "Pt(PF3)* → Pt* + PF3*", "face": "Pt(111)", "about": "Part of a network of reactions for the thermal atomic layer deposition of Pt on itself. The slab was cut from the crystal at rev-vdW-DF2's lattice (a = 3.954 Å), and is 6.8 Å thick, with its lowest 50% of atoms held. In rev-vdW-DF2's tests of this slab with Cl, CO and an adatom, a finer k-mesh than the energies' moved an energy of adsorption by up to 0.02 eV (1.5%), a wider cell (where the site was the same) by 0.03 eV (1.7%), and more held layers by 0.04 eV (2.7%), where the percentages are of those energies' mean size.", "method": "Plane-wave PAW DFT in our DFT code. rev-vdW-DF2 made the structures and vibrations, from starts that learned potentials proposed, and r²SCAN+rVV10, optB88-vdW and RPBE are single points on those structures. optB88-vdW is close kin to rev-vdW-DF2, so their agreement shows little, and RPBE has no dispersion, so it binds large fragments too weakly. A star marks what is adsorbed. Each fragment is alone in its cell on a clean face, where a film that grows is crowded and rough. Energies are electronic, with no zero-point energy unless they say so. The slab is Pt76, with its lowest 38 atoms held, in a cell of 1.29 nm² by 22.5 Å, with a dipole correction. Its k-mesh is 2×2 shifted for structures and 3×3 shifted for energies, which are extrapolated from a Gaussian smearing of 0.2 eV. Each energy had a search for lower electronic states. rev-vdW-DF2's also tested for a magnet, and the other methods have spin only where it found one. Wavenumbers are with the slab held still, so by the reduced mass the stretch of a bond to one of its atoms is too low, by up to about half where that atom is much the lighter. Reactants and products are each at their lowest found, and apart, from runs that aren't among those timed here. Atoms count as bonded within 1.22 times the sum of their covalent radii plus 0.1 Å, and hollows of different stacking aren't told apart.", "search": "The learned potential PET-MAD began 18 scans and 40 guesses with the bonds half made, and refined the lowest, which it also tried at 24 other places. Another learned potential climbed from 32 copies of the lowest tops. DFT tried 3 of the lowest paths, and a lower one may exist. Moves between sites and conformers are taken to be faster than the step. One calculator jumped between all these structures, which is the likely cause of any warning on its trajectory's energy.", "known_errors": ["Against 15 barriers of small molecules on Ru, Rh, Ir and NiAl, derived from measurements (three are those of functionals that match molecular beams, one of them RPBE), the mean absolute error was 0.41 eV (46% of the mean size) in rev-vdW-DF2, 0.50 (55%) in r²SCAN+rVV10, 0.35 (39%) in optB88-vdW and 0.16 (18%) in RPBE. On average rev-vdW-DF2 put the 7 from the gas 0.56 eV (77%) too low, the 5 splittings on the surface 0.29 eV (31%) too low and the 3 recombinations 0.28 eV (22%) too high. In rev-vdW-DF2, 29 differences between them of over 0.2 eV (0.87 on average) were 58% off, and 86% had the right sign. So rev-vdW-DF2 missed our pass mark (0.2 eV and 25%, with differences under 50% off and 85% right in sign). RPBE met it. Trends between faces are barely tested. No measured case had a halogen, a precursor or a large ligand, or was on Mo or a silicide.", "In all 26 whole reactions that were checked against tabulated enthalpies (of metal halides, carbonyls and RuO₄), all four methods put the way from the gaseous precursor to the film too far uphill, by a mean 1.6 to 1.9 eV a molecule (47% to 57% of the mean size). Their spread doesn't show this error, and how it's shared among the steps is unknown.", "A random 162 steps were searched again on PET-MAD alone, about three times as hard and from another seed. In rev-vdW-DF2 its top was over 0.1 eV lower (about 14% of a typical barrier) in 24, and that much higher in 11. Only 10 of the lower ones were converged saddles that lead to the products, and those were at most 0.5 eV lower.", "As a test of the program alone, VASP made r²SCAN+rVV10 single points on the same structures for 1099 steps of smaller fragments without spin. Its barriers differed from our DFT code's by a mean 0.004 eV (0.6% of their mean size), and by at most 0.03."], "outcome": "The top is a saddle that was converged on DFT's forces, with a negative curvature along its mode. DFT relaxations from its two sides gave the structures before and after it. Those could stop at 0.05 eV/Å, so either may be a shelf and no true minimum.", "top_above_the_reactants_eV": {"rev-vdW-DF2": 0.55, "r²SCAN+rVV10": 0.45, "optB88-vdW": 0.57, "RPBE": 0.86, "range": "0.41 eV, 67% of their mean size (0.12 eV without RPBE)"}, "reaction_energy_eV": {"rev-vdW-DF2": 0.24, "r²SCAN+rVV10": 0.07, "optB88-vdW": 0.28, "RPBE": 0.52, "range": "0.45 eV, 162% of their mean size (0.21 eV without RPBE)", "signs": "agree"}, "rates": {"about": "By transition-state theory, at kT/h over the highest in free energy of the top and the two sides, with no tunnelling, diffusion or count of equivalent paths. Where two fragments meet, a constant is per site, and is to be multiplied by both coverages. The adsorbate's atoms vibrate harmonically on a rigid slab, with imaginary modes and those under 50 cm⁻¹ raised to that, which understates the entropy of what is loosely bound.", "°C": [200, 300, 400], "forward": {"rev-vdW-DF2_zero_point_change_to_the_top_eV": -0.02, "rev-vdW-DF2_prefactor_over_the_top_at_300_°C_per_s": "2.1e+12", "log10_rate_constant_per_s": {"rev-vdW-DF2": [6.7, 7.7, 8.4], "r²SCAN+rVV10": [7.7, 8.6, 9.1], "optB88-vdW": [6.4, 7.5, 8.2], "RPBE": [3.4, 5.0, 6.1], "range": [4.3, 3.6, 3.0], "range_without_RPBE": [1.3, 1.1, 0.9]}}, "backward": {"rev-vdW-DF2_zero_point_change_to_the_top_eV": -0.03, "rev-vdW-DF2_prefactor_over_the_top_at_300_°C_per_s": "3.0e+12", "log10_rate_constant_per_s": {"rev-vdW-DF2": [9.4, 10.0, 10.4], "r²SCAN+rVV10": [8.7, 9.4, 9.9], "optB88-vdW": [9.6, 10.1, 10.5], "RPBE": [9.1, 9.7, 10.1], "range": [0.9, 0.7, 0.6], "range_without_RPBE": [0.9, 0.7, 0.6]}}}, "in_rev-vdW-DF2": {"apart": {"Pt(PF3)*": "Pt to 3 Pt", "Pt*": "Pt to 3 Pt", "PF3*": "P to 1 Pt"}, "along_the_path": {"before": {"eV_against_the_top_on_the_structures_mesh": -0.01, "parting_Pt1–P3_Å": 2.45, "bonded": "Pt to 3 Pt; P to 1 Pt"}, "top": {"eV_against_the_top_on_the_structures_mesh": 0.0, "parting_Pt1–P3_Å": 2.64, "bonded": "Pt to 3 Pt; P to 1 Pt"}, "after": {"eV_against_the_top_on_the_structures_mesh": -0.21, "parting_Pt1–P3_Å": 3.54, "bonded": "Pt to 3 Pt; P to 1 Pt"}}, "at_the_top": {"bonds_to_the_slab_Å": {"Pt1–Pt(s)": [2.54, 2.54, 2.75], "P3–Pt(s)": [2.23]}, "own_bonds_Å": {"Pt1–P3": 2.64, "F2–P3": 1.59, "P3–F4": 1.59, "P3–F5": 1.59}, "bader_charge_e": 0.09, "bader_charges_e": {"Pt1": -0.04, "F2": -0.79, "P3": 2.49, "F4": -0.79, "F5": -0.79}, "work_function_eV": {"clean": 5.95, "with_it": 5.79}, "d_band_centre_of_the_bonded_atoms_when_clean_eV": -2.18, "largest_move_of_a_slab_atom_Å": 0.22, "wavenumbers_cm-1": "67i 33 49 60 90 130 157 185 186 276 387 485 750 781 811", "structure_Å": "Pt1 0.00 0.00 1.92; F2 2.44 -3.29 2.95; P3 1.54 -2.08 2.43; F4 0.29 -2.49 3.32; F5 2.29 -1.01 3.33; Pt(s) 1.53 0.57 -0.03; Pt(s) -1.20 1.62 0.04; Pt(s) -0.98 -1.30 -0.03; Pt(s) 1.70 -2.28 0.22"}}, "run_times": ["a search for a fragment's poses with the learned potential PET-MAD (81 atoms): 794 s on 16 vCPUs (AMD EPYC).", "a search for a step's saddles with the learned potential PET-MAD (81 atoms): 777 s on 16 vCPUs (Intel Xeon).", "rev-vdW-DF2 search for a saddle and its ends in our DFT code, with the learned potential PET-MAD choosing the steps, 2 runs (81 atoms): 791 to 959 s each on 16 vCPUs (AMD EPYC, Intel Xeon).", "rev-vdW-DF2 relaxation of a slab in our DFT code (76 atoms): 85 s on 16 vCPUs (Intel Xeon).", "rev-vdW-DF2 single point on a slab in our DFT code, with a search for lower electronic states, 3 runs (76 to 81 atoms): 46 to 947 s each on 16 vCPUs (AMD EPYC, Intel Xeon).", "r²SCAN+rVV10 single point on a slab in our DFT code, with a search for lower electronic states, 2 runs (76 to 81 atoms): 208 to 245 s each on 16 vCPUs (AMD EPYC).", "optB88-vdW single point on a slab in our DFT code, with a search for lower electronic states, 2 runs (76 to 81 atoms): 71 to 85 s each on 16 vCPUs (AMD EPYC, Intel Xeon).", "RPBE single point on a slab in our DFT code, with a search for lower electronic states, 2 runs (76 to 81 atoms): 70 to 78 s each on 16 vCPUs (AMD EPYC).", "searches for saddles and their ends with a learned potential, and not DFT (81 atoms): 19 s on one shared H100.", "rev-vdW-DF2 force constants of an adsorbate by finite differences in our DFT code (81 atoms): 743 s on 16 vCPUs (Intel Xeon)."]}